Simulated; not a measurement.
{"formula": "AgAuS", "space_group": "P2_1/m", "property": "lattice thermal conductivity", "of": {"temperature_K": 300}, "method": {"name": "harmonic phonons by finite displacements in r²SCAN+rVV10", "program": "Our DFT code for the forces and phonopy 4.13 for the interpolation, with our own scripts for the force constants and sums", "known_error": "In our tests of r²SCAN, 11 of 136 crystals with a measured structure had an imaginary mode, and in 7 crystals whose lowest mode was at 20i to 73i cm⁻¹, VASP's lay within 9 cm⁻¹ of it."}, "notes": ["The values leave out spin–orbit coupling.", "The remaining notes are on the crystal's structure and ground state.", "r²SCAN+rVV10 puts Cu's and Ag's filled d levels too high, so such a compound's gap is typically 0.6 to 1.1 eV too narrow, and can close.", "With spin–orbit coupling a gap in r²SCAN+rVV10 is usually too narrow, so it needn't be nearer the real one than the gap without."], "caution": "Some of these results are doubtful; see the notes after them.", "values": {"conductivity_W_per_m_K": null}, "structure": {"cell": {"a": 4.086, "b": 5.931, "c": 5.744, "beta": 70.55}, "sites": [["Ag", "2a", 0, 0, 0], ["Au", "2c", 0, 0, 0.5], ["S", "2e", 0.3313, 0.25, 0.1965]], "relaxed_in": "r²SCAN+rVV10", "starting_structure": "a calculated one, made by putting other elements into a structure from the Materials Project or the Crystallography Open Database and relaxing it with the learned potential PET-OMat"}, "ground_state": {"method": "r²SCAN+rVV10", "program": "our DFT code", "energy_above_hull_meV_per_atom": 69, "magnetic_order": "none"}, "notes_on_the_results": {"notes": ["No conductivity was calculated, since the Boltzmann equation needs every phonon to be real.", "There are imaginary modes at 1 of the 8 wavevectors that were calculated. The lowest calculated mode is 10i cm⁻¹ at Γ. It has 77% of its kinetic energy on Ag and 22% on Au. Ag moves furthest. So the crystal would probably distort at 0 K, unless zero-point motion prevents it. Heat can make such a structure stable, which harmonic phonons can't show.", "The remaining notes are on the crystal's structure and ground state.", "The crystal's relaxation moved far from the starting structure.", "The crystal's strongest bonds, judged by their lengths, formed layers before its relaxation, and now form a three-dimensional network.", "The crystal lies 69 meV per atom above another structure of this formula, one from our own calculations in space group Cc."]}, "run_times": {"this_property": ["Our DFT code, r²SCAN+rVV10 single point (6 atoms, 384 k-points): 20 s on 4 vCPUs (AMD EPYC).", "Our DFT code, r²SCAN+rVV10 single point, 54 runs: from 6 s (6 atoms, 384 k-points) to 32 s (12 atoms, 192 k-points) on 16 vCPUs, summing to 16 min.", "Our DFT code, r²SCAN DFPT permittivity and Born charges with their ground state (6 atoms, 280 k-points, further k-points of its own for the field's response): 52 s on 16 vCPUs (AMD EPYC).", "phonopy, phonon spectrum and thermal properties from given force constants (6 atoms): 2 s on 4 vCPUs (AMD EPYC).", "phonopy, phonon density of states from given force constants (6 atoms): 2 s on 4 vCPUs (AMD EPYC).", "Together these used 4.5 vCPU-hours."]}}